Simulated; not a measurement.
{"formula": "Nd[B(OH)4](SO4)·2H2O", "space_group": "P2_1/m", "property": "refractive index and optical absorption", "method": {"name": "r²SCAN+rVV10 by independent particles, moved to HSE06's gap, without excitons, local fields, phonons or spin–orbit coupling", "program": "our DFT code", "known_error": "We have no test with 4f electrons held in the core, and in our tests on 54 other crystals with direct gaps over 1.2 eV, it missed the refractive index measured below the gap by 3% on average."}, "notes": ["Local fields would lower the index and the absorption most for light polarised perpendicular to its layers. In our tests on four layered semiconductors, that index less the one within the layers was 0.2 to 0.6 too high, so a large birefringence may be half the real one, and a small one many times too small or of the wrong sign. The 4f electrons of Nd are held in the core, so every transition from or to them is missing, and the real crystal can absorb light below these onsets.", "The onsets share the error of HSE06's gap. In our tests on 19 crystals other than halides to which it gave over 6 eV, HSE06 missed the measured gap, mostly an edge of absorption, by 0.65 eV on average, and was usually too narrow.", "The remaining notes are on the crystal's structure and ground state.", "Nd is calculated as trivalent, with its 4f electrons held in the core, so their moment and levels are left out. Its PAW file is pslibrary's, regenerated with an added f projector that was set by agreement with VASP.", "The gap in r²SCAN+rVV10 is usually too narrow, but the 4f levels that are left out, above all Pr's and Tb's, can really lie inside a wide gap, and make the real one narrower still."], "values": {"refractive_index_at_long_wavelengths": 1.58, "electronic_permittivity": 2.48, "refractive_index_at_589_nm": 1.59, "refractive_index_at_589_nm_by_polarisation": {"along b": 1.57, "at 29° from c": 1.59, "at 26° from a": 1.61}, "birefringence_at_long_wavelengths": 0.036, "birefringence_at_589_nm": 0.038, "abbe_number": 81, "onset_of_direct_absorption_at_1_per_μm_eV": 8.14, "onset_above_band_gap_eV": 0.7, "onset_of_direct_absorption_at_10_per_μm_eV": 8.68, "direct_absorption_at_589_nm_per_μm": 0, "efficiency_of_an_ideal_solar_cell_0.5_μm_thick_by_direct_absorption_percent": 0.0}, "structure": {"cell": {"a": 6.231, "b": 9.301, "c": 6.742, "beta": 92.68}, "sites": [["Nd", "2e", 0.1816, 0.25, 0.2672], ["H", "2e", 0.725, 0.25, 0.9575], ["H", "2e", 0.764, 0.25, 0.5447], ["H", "4f", 0.031, 0.0497, 0.721], ["H", "4f", 0.121, 0.5663, 0.1024], ["H", "4f", 0.415, 0.54, 0.6969], ["B", "2e", 0.6766, 0.25, 0.2498], ["S", "2e", 0.3336, 0.25, 0.7234], ["O", "2e", 0.2287, 0.25, 0.9137], ["O", "2e", 0.5676, 0.25, 0.748], ["O", "2e", 0.8169, 0.25, 0.0794], ["O", "2e", 0.8334, 0.25, 0.4186], ["O", "4f", 0.0906, 0.5059, 0.2148], ["O", "4f", 0.2583, 0.1222, 0.6039], ["O", "4f", 0.4735, 0.6283, 0.7536]], "relaxed_in": "r²SCAN+rVV10", "starting_structure": "a calculated one from the Open Quantum Materials Database"}, "ground_state": {"method": "r²SCAN+rVV10", "program": "our DFT code", "energy_above_hull_meV_per_atom": 4, "magnetic_order_without_4f_moments": "none"}, "notes_on_the_results": {"notes": ["Every transition is moved up by 1.38 eV, which makes the least direct gap 7.54 eV, as in HSE06. The band gap in HSE06 is 7.44 eV, and without phonons nothing is absorbed between the two.", "The transition across r²SCAN+rVV10's least direct gap, at Γ, is forbidden or nearly so: its Kane energy 2|p|²/m is under 0.01 eV. The first transition at that point whose mean Kane energy is 1 eV or more lies 1.00 eV higher.", "Direct absorption that is under 1 per μm, but can still matter in a thick piece, begins at the least direct gap of 7.54 eV.", "Some polarisation reaches 1 per μm at 8.07 eV, and at 8.25 eV all of them do, a spread of 0.17 eV. The first polarisation lies along b and the last at 27° from c, 90° apart.", "Up to 15 eV, the mean ε₂, smoothed by 0.1 eV, has peaks of 2.0 at 9.3 eV and 2.7 at 11.4 eV."]}, "run_times": {"this_property": ["Our DFT code, HSE06 single point with band energies (42 atoms, 20 k-points, bands at 7 k-points): 6.2 min on 16 vCPUs (Intel Xeon).", "Our DFT code, r²SCAN+rVV10 single point with independent-particle optics (42 atoms, 48 k-points, 24-point k-mesh for the optics, 202 bands, k·p interpolation between the k-points): 62 s on 16 vCPUs (Intel Xeon).", "Our DFT code, r²SCAN+rVV10 single point with independent-particle optics (42 atoms, 48 k-points, 1 k-point for the optics, 82 empty bands): 14 s on 16 vCPUs (AMD EPYC).", "Together these used 2.0 vCPU-hours."]}}